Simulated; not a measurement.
{"formula": "GeP3", "space_group": "R-3m", "property": "phonon spectrum", "method": {"name": "harmonic phonons by finite displacements in r²SCAN+rVV10", "program": "The DFT code for the forces and phonopy 4.13 for the interpolation, with our own scripts for the force constants and sums", "known_error": "In our tests on crystals that r²SCAN makes metals without moments, the entropy at 298 K was typically 2% from the measured one and at worst 13% too low (13 crystals), the highest optical frequency at Γ, without any longitudinal shift, typically 4% and at worst 14% (14), and the zone's boundary wasn't tested."}, "notes": ["The force constants are from frozen waves at 6 distinct wavevectors, on a superlattice that is at least 14 Å across.", "The electrons are smeared by 0.15 eV, which weakens any anomaly that comes from the Fermi surface.", "The sums over the modes are given whether or not the crystal survives to each temperature, and leave out anharmonicity, thermal expansion and the electrons' part.", "The k-points can move a metal's low modes far: in our tests a denser mesh raised one by half in one metal, and made a large imaginary one real in another.", "An instability that the Fermi surface causes between the calculated wavevectors could be missed, as could a weak one to a uniform strain.", "The Debye temperature is that of a Debye spectrum with the same mean frequency, and can lie far from the usual one, which rests on the sound waves.", "The dispersion's lines are in the reciprocal axes of the conventional cell, and run from Γ up to the wave that doubles the primitive cell. A point with * is interpolated, which is least sure for the lowest branches, and can make a real mode imaginary.", "Wavevectors q are in the reciprocal axes of the conventional cell."], "values": {"has_imaginary_modes": false, "highest_frequency_cm-1": 435, "optical_frequencies_at_gamma_cm-1": [113, 113, 117, 157, 159, 165, 165, 182, 182, 260, 260, 273, 273, 324, 349, 380, 406, 406, 414, 414, 421], "frequencies_at_zone_boundary_cm-1": {"q = (1/2, 0, 1/2)": [77, 88, 96, 100, 142, 152, 156, 169, 170, 172, 177, 195, 251, 262, 278, 287, 324, 341, 391, 398, 401, 407, 410, 421], "q = (0, 0, 3/2)": [94, 94, 125, 128, 128, 134, 159, 161, 176, 176, 190, 190, 300, 300, 307, 307, 345, 370, 412, 429, 429, 433, 433, 433], "q = (0, 1/2, 1)": [100, 107, 118, 119, 128, 148, 151, 164, 175, 189, 191, 192, 263, 266, 294, 300, 332, 353, 391, 397, 411, 423, 425, 425]}, "dispersion_cm-1": {"(ζ, 0, 0)": {"ζ = 0": [0, 0, 0, 113, 113, 117, 157, 159, 165, 165, 182, 182, 260, 260, 273, 273, 324, 349, 380, 406, 406, 414, 414, 421], "ζ = 3/8*": [63, 76, 108, 110, 122, 130, 155, 164, 174, 178, 178, 187, 259, 268, 269, 280, 317, 337, 393, 402, 404, 407, 411, 418], "ζ = 3/4*": [81, 97, 110, 115, 125, 136, 156, 163, 168, 174, 194, 198, 280, 283, 287, 293, 329, 353, 404, 413, 414, 418, 424, 431], "ζ = 9/8*": [78, 88, 114, 116, 126, 126, 158, 159, 170, 174, 192, 194, 284, 290, 294, 299, 332, 360, 405, 418, 420, 427, 429, 430], "ζ = 3/2": [100, 107, 118, 119, 128, 148, 151, 164, 175, 189, 191, 192, 263, 266, 294, 300, 332, 353, 391, 397, 411, 423, 425, 425]}, "(ζ, ζ, 0)": {"ζ = 0": [0, 0, 0, 113, 113, 117, 157, 159, 165, 165, 182, 182, 260, 260, 273, 273, 324, 349, 380, 406, 406, 414, 414, 421], "ζ = 1/6*": [48, 64, 97, 111, 118, 121, 151, 168, 170, 174, 180, 186, 256, 266, 270, 277, 318, 340, 389, 405, 407, 408, 412, 414], "ζ = 1/4*": [69, 93, 107, 122, 123, 133, 148, 171, 171, 177, 179, 194, 256, 268, 273, 282, 317, 337, 393, 401, 405, 408, 409, 420], "ζ = 1/3*": [87, 103, 113, 124, 128, 146, 146, 169, 173, 173, 187, 200, 259, 267, 283, 287, 322, 342, 392, 399, 407, 409, 416, 425], "ζ = 1/2": [100, 107, 118, 119, 128, 148, 151, 164, 175, 189, 191, 192, 263, 266, 294, 300, 332, 353, 391, 397, 411, 423, 425, 425]}, "(0, 0, ζ)": {"ζ = 0": [0, 0, 0, 113, 113, 117, 157, 159, 165, 165, 182, 182, 260, 260, 273, 273, 324, 349, 380, 406, 406, 414, 414, 421], "ζ = 3/8*": [32, 32, 45, 114, 114, 116, 157, 160, 166, 166, 186, 186, 268, 268, 275, 275, 321, 350, 386, 410, 410, 417, 417, 422], "ζ = 3/4": [62, 62, 88, 118, 118, 118, 156, 162, 169, 169, 190, 190, 284, 284, 286, 286, 324, 354, 398, 418, 418, 424, 424, 426], "ζ = 9/8*": [86, 86, 119, 125, 125, 125, 159, 160, 174, 174, 191, 191, 295, 295, 301, 301, 337, 364, 408, 425, 425, 431, 431, 431], "ζ = 3/2": [94, 94, 125, 128, 128, 134, 159, 161, 176, 176, 190, 190, 300, 300, 307, 307, 345, 370, 412, 429, 429, 433, 433, 433]}}, "density_of_states": {"bin_width_cm-1": 25, "percent_of_modes": [0, 1, 2, 5, 11, 8, 13, 11, 0, 0, 7, 9, 3, 5, 1, 4, 17, 3]}, "mean_frequency_cm-1": 248, "mean_frequency_by_element_cm-1": {"Ge": 148, "P": 281}, "debye_temperature_of_the_mean_frequency_K": 476, "widest_gap_cm-1": 50, "branch_groups": [{"branches": 12, "range_cm-1": [0, 201], "kinetic_energy_percent": {"P": 57, "Ge": 43}}, {"branches": 4, "range_cm-1": [251, 307], "kinetic_energy_percent": {"P": 84, "Ge": 16}}, {"branches": 2, "range_cm-1": [316, 370], "kinetic_energy_percent": {"P": 91}}, {"branches": 6, "range_cm-1": [380, 435], "kinetic_energy_percent": {"P": 100}}], "zero_point_energy_meV_per_atom": 46.1, "vibrational_free_energy_meV_per_atom": {"50 K": 46, "100 K": 44, "200 K": 31, "298 K": 9, "600 K": -98, "1000 K": -299}, "vibrational_entropy_J_per_K_mol_atoms": {"50 K": 1.7, "100 K": 6.8, "200 K": 17.3, "298 K": 25.5, "600 K": 41.7, "1000 K": 54.1}, "isochoric_heat_capacity_J_per_K_mol_atoms": {"50 K": 4.2, "100 K": 11.1, "200 K": 18.9, "298 K": 21.8, "600 K": 24.1, "1000 K": 24.6}, "isochoric_specific_heat_at_298_K_J_per_g_K": 0.526, "mean_on_site_force_constant_N_per_m": {"Ge": 112, "P": 168}, "rms_displacement_along_one_axis_at_298_K_Å": {"Ge": 0.089, "P": 0.085}, "rms_displacement_along_one_axis_at_0_K_Å": {"Ge": 0.043, "P": 0.05}, "rms_displacement_by_axis_at_298_K_Å": {"Ge": {"c": 0.097, "perpendicular to c": 0.085}, "P": {"c": 0.093, "perpendicular to c": 0.08}}}, "structure": {"cell": {"a": 7.05, "c": 9.935}, "sites": [["Ge", "6c", 0, 0, 0.2361], ["P", "18h", 0.1589, 0.8411, 0.554]], "relaxed_in": "r²SCAN+rVV10", "starting_structure": "a measured one from the Crystallography Open Database"}, "ground_state": {"method": "r²SCAN+rVV10", "program": "dft", "energy_above_hull_meV_per_atom": 16, "magnetic_order": "none"}, "notes_on_the_results": {"notes": ["The zone's boundary is listed only where a wave doubles the cell. The softest mode there has 51% of its kinetic energy on P and 49% on Ge, and moves the atoms mostly along c."]}, "run_times": {"this_property": ["r²SCAN+rVV10 single point (8 atoms, 800 k-points): 24 s on 4 vCPUs (Intel Xeon).", "r²SCAN+rVV10 single point, 33 runs: from 9 s (8 atoms, 800 k-points) to 2.1 min (32 atoms, 200 k-points) on 16 vCPUs, summing to 28 min.", "phonopy, phonon spectrum and thermal properties from given force constants (8 atoms): 2 s on 4 vCPUs (Intel Xeon).", "phonopy, phonon density of states from given force constants (8 atoms): 1 s on 4 vCPUs (Intel Xeon).", "phonopy, phonon dispersion from given force constants (8 atoms): 2 s on 4 vCPUs (Intel Xeon).", "Together these used 7.5 vCPU-hours."]}}